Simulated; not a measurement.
{"formula": "Cu2HgGeSeS3", "space_group": "Cm", "property": "lattice thermal conductivity", "of": {"temperature_K": 600}, "method": {"name": "the phonons' Boltzmann equation with three-phonon, four-phonon and isotope scattering, and wave-like tunnelling between branches, on forces from r²SCAN", "program": "The DFT code, phono3py 4.13 and FourPhonon 1.3, with our own scripts for the force constants", "known_error": "In our tests near 300 K, some in PBEsol, crystals that were too anharmonic for this method or had imaginary modes came out at 0.3 to 4 times the measured value."}, "notes": ["Se and S are ordered here on sites with like surroundings, over which a real sample may mix them at random. The conductivity is the ordered model's. Scattering by disorder is left out, so the disordered alloy's may be several times lower, above all where it mixes unlike masses.", "Wavevectors q are in the reciprocal axes of the conventional cell.", "The values leave out spin–orbit coupling.", "The remaining notes are on the crystal's structure and ground state.", "r²SCAN puts Cu's and Ag's filled d levels too high, so such a compound's gap is typically 0.6 to 1.1 eV too narrow, and can close."], "caution": "Some of these results are doubtful; see the notes after them.", "values": {"conductivity_W_per_m_K": null}, "structure": {"cell": {"a": 7.894, "b": 7.877, "c": 6.596, "beta": 126.21}, "sites": [["Cu", "4b", 0, 0.2351, 0], ["Hg", "2a", 0.4911, 0, 0.4839], ["Ge", "2a", 0.9815, 0, 0.4806], ["Se", "2a", 0.3548, 0, 0.7649], ["S", "2a", 0.8938, 0, 0.7505], ["S", "4b", 0.3546, 0.2751, 0.2156]], "relaxed_in": "r²SCAN", "starting_structure": "a calculated one from the Open Quantum Materials Database"}, "ground_state": {"method": "r²SCAN", "program": "dft", "energy_above_hull_meV_per_atom": 24, "magnetic_order": "none"}, "notes_on_the_results": {"notes": ["The conductivity isn't settled, since in displacements as large as thermal motion's at 600 K the cubic forces are 32.7% of the harmonic ones, and we trust force constants of the lattice at rest only up to 30%. The fitted force constants give no imaginary phonon.", "Its phonons' widths are on average 9.3% of their frequencies, where we trust this perturbation theory only up to 8%. Without four-phonon scattering, whose calculated rates are unsure once they are so high, the mean width would be 5.7%. The solution itself came to 0.76 W/(m K), as a mean over directions. That and the figures below may be far off, and count as no values. In our tests, crystals that were too anharmonic mostly came out at 0.4 to 0.9 times their measured conductivities, but CuI at 4 times. The force constants were fitted to the forces in 178 randomly displaced supercells, without the long-range forces of Born charges, for which the crystal's gap in r²SCAN is too narrow.", "By direction, the solution came to 0.90 W/(m K) along a, 0.85 along b and 0.66 along c, and its principal values are 0.54, 0.85 and 0.90. The lowest lies 1° from the normal to a and b.", "The heat capacity is 1.96 MJ/(m³ K). In displacements as large as classical thermal motion's, the cubic forces are 33% of the harmonic ones. The strongest bonds set that figure, which says little of a loosely held atom. Over all the modes, most of which carry little heat, the phonons' widths are on average 9.3% of their frequencies, and would be 5.7% without four-phonon scattering. Four-phonon collisions make 33% of the scattering of those that carry the heat.", "Half of the heat is carried by phonons below 24 cm⁻¹, and nine tenths below 86, in a spectrum that reaches 371 and whose widest gap runs from 184 to 224. Half is carried by free paths of over 25 nm, in modes that hold 0.24% of the heat capacity. Half is carried by phonons that are faster than 1.8 km/s, and half by those that live longer than 11 ps. These medians follow whichever modes still carry the heat, so more scattering can raise them.", "By frequency, in steps of 20 cm⁻¹ from zero, the shares of the heat are 37, 34, 8, 9, 5 and 3%, with 4% above 120. By branch, counted from the lowest at each wavevector, the first 6 carry 32, 26, 14, 5, 6 and 4%, and the other 18 together 13%.", "These are the 8 modes with the largest shares of the heat on this mesh of 1,458 wavevectors, each with its number of equivalent wavevectors, its frequency, speed and lifetime, and their joint share: branch 1 at q = (1/9, 0, 0), ×2, 11 cm⁻¹, 2.1 km/s, 82 ps, 4.1%; branch 1 at q = (1/9, 1/9, −1/9), ×4, 14 cm⁻¹, 2.3 km/s, 42 ps, 4.0%; branch 1 at q = (1/9, 1/9, 0), ×4, 14 cm⁻¹, 2.3 km/s, 39 ps, 3.8%; branch 1 at q = (0, 1/9, 0), ×2, 8 cm⁻¹, 1.6 km/s, 140 ps, 3.2%; branch 2 at q = (1/9, 0, −1/9), ×2, 12 cm⁻¹, 1.9 km/s, 73 ps, 3.0%; branch 2 at q = (0, 1/9, 0), ×2, 12 cm⁻¹, 2.5 km/s, 52 ps, 2.8%; branch 2 at q = (1/9, 1/9, 0), ×4, 18 cm⁻¹, 2.2 km/s, 30 ps, 2.6%; branch 3 at q = (0, 1/9, 0), ×2, 21 cm⁻¹, 4.2 km/s, 17 ps, 2.6%. The modes nearest Γ also stand for the longer waves that the mesh misses, so their shares, and those of the lowest frequencies, depend on the mesh. The four-phonon rates are sampled at random, so the lifetime and share of a mode that is scattered mostly that way can be far off.", "It would be 48% higher without four-phonon scattering, the same with one isotope of each element, and the same by relaxation times, which treat every collision as resisting the flow. Tunnelling between modes gives 22% of it, or 0.16 W/(m K), which is left out of the shares of the heat above. Our own correction for the longest sound waves, which phono3py's mesh samples poorly, gives 14% of the conductivity. In grains of 100 nm, whose walls scatter every phonon, it is 0.60 W/(m K), or 79% as much. Of the heat in those grains, tunnelling aside, half is carried below 30 cm⁻¹ and nine tenths below 94, and the lowest three branches carry 62%. With the bulk crystal's tunnelling, the conductivity within such a grain is 0.68 W/(m K) along a, 0.65 along b and 0.53 along c. Tunnelling isn't calculated again for the mean values without four-phonon scattering, with one isotope of each element and in grains, but is held at 0.16 W/(m K).", "By the fitted force constants, the lowest optical mode at Γ is 40 cm⁻¹, moving the atoms mostly along b, with 51% of its kinetic energy on Hg, 29% on Cu and 13% on Se; and the lowest mode of the waves that double the cell, at q = (0, 0, 1/2), is 33 cm⁻¹, moving the atoms mostly along b, with 83% of its kinetic energy on Hg. Under 40 cm⁻¹ the fit can be off by tens of cm⁻¹, and can hide a weak instability.", "At 600 K its phonons are strongly damped. Heat then also shifts their frequencies, which is left out, and can change the value by a third or more.", "A separate calculation of its harmonic spectrum, by frozen waves, found no imaginary mode at its own wavevectors."]}, "run_times": {"this_property": ["Drawing of randomly displaced supercells: 1 s on 4 vCPUs (AMD EPYC).", "r²SCAN single point, 182 runs: from 14 s (24 atoms, 48 k-points) to 80 s (40 atoms, 72 k-points) on 16 vCPUs, summing to 85 min.", "phono3py and FourPhonon, phonon Boltzmann transport with three-phonon scattering and randomly sampled four-phonon processes, after a fit of force constants to given forces (8 atoms, 1,458 three-phonon q-points): 4.3 min on 16 vCPUs (AMD EPYC).", "Together these used 24 vCPU-hours."]}}